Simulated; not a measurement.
{"material": "amorphous Ge₅₀Zn₄₀Al₁₀ oxide", "family": "optical oxide films and glasses", "design": {"base": "Ge", "second": "Al", "second_percent": 10, "third": "Zn", "third_percent": 40, "fourth": null, "fourth_percent": 0}, "nominal_atomic_percent": {"Al": 3.92, "Ge": 19.61, "O": 60.78, "Zn": 15.69}, "method": "The learned potential PET-MAD-S 1.6 cooled 6 melts of about 102 atoms (starting temperature 2900 to 3600 K) at 64 to 80 K/ps, with its pressure corrected to DFT's, to 45% of their starting temperature, and then to 300 K in a few ps. r²SCAN+rVV10 then relaxed each glass's atoms and volume at 0 K. Springs kept the hot anions from pairing. So fast a quench leaves more disorder than a real glass has, and the composition may really crystallise or unmix. VASP then calculated the cells in r²SCAN+rVV10 at one k-point, without spin. A learned potential proposes how the ions follow a strain or a field, and directions in which it slides are pinned. That can leave one cell's modulus a fifth too high. The moduli are Voigt's averages, an upper bound. Neighbours are counted within 1.32 times the cation's usual distance to its three nearest anions, and their means are over the cations. The mean bond length averages each kind of bond's median. The formation energy is from the elements' crystals and molecules, with no correction. The electrons' responses are plain r²SCAN's. The spectrum is of independent electrons on a finer mesh, with the empty bands raised by HSE06's shift. Tauc's line is fitted where α is 30,000 to 200,000 per cm, and no gap is given where it ends well below the cells' lowest transitions. The index is at 633 nm, from ε∞ in a finite field, with that spectrum's dispersion.", "check_against_measurements": {"summary": "Against measurements on dense films and bulk glasses of oxides and oxynitrides, this method's mean error, and its root-mean-square error in a change, were: density 1% low and 5% (45 cases); Young's modulus 18% low and 21% (29 cases); index 1% high and 3% (34 cases); dielectric constant κ 3% low and 37% (76 cases); Tauc gap 13% low and 23% (31 cases, and 1 with no value). Over amorphous materials of all sorts, they were 1% high and 2% for 50 bond lengths, and 1% high and 13% for 53 coordination numbers. No formation energy or thermal conductivity was compared.", "properties": {"density": {"bar": "met", "least_change_taken_as_resolved": "12%"}, "Young's modulus": {"bar": "missed, with an error in a change of 21% (23% among films), against a bar of 11% and 64% for predicting no change", "least_change_taken_as_resolved": "26%"}, "refractive index": {"bar": "missed, with an error in a change of 4.1% among films, against a bar of 3.5% and 19% for predicting no change", "least_change_taken_as_resolved": "7%"}, "dielectric constant κ": {"bar": "missed, with an error in a change of 37% (45% among films), against a bar of 15% and 90% for predicting no change", "least_change_taken_as_resolved": "57%"}, "Tauc gap": {"bar": "missed, with an error in a change of 23%, against a bar of 9% and 39% for predicting no change", "least_change_taken_as_resolved": "26%"}, "mean bond length": {"bar": "missed, with an error in a change of 2.7% among films, against a bar of 2% and 22% for predicting no change", "least_change_taken_as_resolved": "4%"}, "mean coordination number": {"bar": "missed, with an error in a change of 13% (15% among films), against a bar of 10% and 69% for predicting no change", "least_change_taken_as_resolved": "17%"}}}, "density_g_per_cm3": {"mean": 4.756, "standard_error": 0.035, "cells": 6}, "youngs_modulus_gpa": {"mean": 87.867, "standard_error": 3.954, "cells": 6}, "refractive_index": {"mean": 1.834, "standard_error": 0.009, "cells": 4}, "static_dielectric_constant": {"mean": 10.36, "standard_error": 0.497, "cells": 4}, "tauc_gap_ev": {"mean": 3.488, "standard_error": 0.031, "cells": 4}, "mean_coordination": {"mean": 4.492, "standard_error": 0.035, "cells": 6}, "mean_bond_length_angstrom": {"mean": 1.878, "standard_error": 0.004, "cells": 6}, "formation_energy_ev_per_atom": {"mean": -1.842, "standard_error": 0.007, "cells": 6}, "neighbours": {"Al": {"O": {"number": 4.542, "median_distance_angstrom": 1.795}}, "Ge": {"O": {"number": 4.4, "median_distance_angstrom": 1.784}}, "O": {"Al": {"number": 0.293, "median_distance_angstrom": 1.795}, "Ge": {"number": 1.419, "median_distance_angstrom": 1.784}, "Zn": {"number": 1.185, "median_distance_angstrom": 2.011}}, "Zn": {"O": {"number": 4.594, "median_distance_angstrom": 2.011}}}, "spectrum": {"note": "Near and below the gap it includes the defect states that so fast a quench leaves.", "photon_energy_ev": [2.5, 3.0, 3.5, 4.0, 4.5, 5.0, 5.5, 6.0, 6.5], "epsilon_2": [0.0, 0.0, 0.014, 0.07, 0.252, 0.548, 0.785, 1.011, 1.231]}, "notes_on_the_results": {"remarks": ["HSE06's highest filled and lowest empty levels at Γ, which may be a defect's, lie 3.03, 3.48, 3.47, 3.72 eV apart in the cells. It puts the six levels on each side of the gap 1.34 eV further apart, on average, than r²SCAN does.", "Tauc's line is fitted to the cells' mean r²SCAN spectrum of independent electrons, raised by that much, where α is 30,000 to 200,000 cm⁻¹. α first reaches 10,000 cm⁻¹ at 4.15 eV and 100,000 cm⁻¹ at 5.45 eV.", "The cells' own indices are 1.828, 1.811, 1.854, 1.842, and those cells' mean density is 4.732 g/cm³."]}, "run_times": ["melt and quench on the learned potential PET-MAD-S 1.6, 6 runs (102 atoms): 2,289 to 3,006 s each on 16 vCPUs (AMD EPYC, Intel Xeon).", "r²SCAN+rVV10 relaxation in VASP, 6 runs (102 atoms): 550 to 2,460 s each on 16 vCPUs (AMD EPYC, Intel Xeon).", "r²SCAN response to a field in VASP, 4 runs (102 atoms): 1,514 to 2,865 s each on 16 vCPUs (AMD EPYC, Intel Xeon).", "r²SCAN+rVV10 force constants in VASP, 4 runs (102 atoms): 1,132 to 1,960 s each on 16 vCPUs (AMD EPYC).", "r²SCAN+rVV10 elastic constants in VASP, 6 runs (102 atoms): 1,678 to 2,892 s each on 16 vCPUs (AMD EPYC, Intel Xeon).", "HSE06 levels in VASP, 4 runs (102 atoms): 215 to 306 s each on 16 vCPUs (AMD EPYC, Intel Xeon).", "r²SCAN optical spectrum in VASP, 4 runs (102 atoms): 1,299 to 2,030 s each on 16 vCPUs (AMD EPYC, Intel Xeon)."]}